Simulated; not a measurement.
{"formula": "GaSb", "space_group": "F-43m", "property": "lattice thermal conductivity", "of": {"temperature_K": 600}, "method": {"name": "the phonons' Boltzmann equation with three-phonon, four-phonon and isotope scattering, and wave-like tunnelling between branches, on forces from r²SCAN+rVV10", "program": "The DFT code, phono3py 4.13 and FourPhonon 1.3, with our own scripts for the force constants", "known_error": "In our test of r²SCAN near 300 K on 44 crystals that are bonded in three dimensions, it lay typically 13% above single crystals' measured values and 50% above polycrystals', and one in ten was off by a factor of 2."}, "notes": ["The conductivity is a mean over directions, for the perfect lattice as it is at 0 K, whether or not that survives to this temperature.", "The force constants were fitted to the forces in 76 randomly displaced supercells, with Born charges found by perturbation theory with r²SCAN.", "The strongest bonds set the cubic forces' share, which says little of a loosely held atom.", "The carriers' medians are weighted by the heat that each mode carries, and that of the free path needn't be the product of the other two. These medians follow whichever modes still carry the heat, so more scattering can raise them.", "Branches are counted from the lowest at each wavevector.", "The phonons' mesh has 9,261 wavevectors, and a listed mode's share of the heat is that of all its equivalent wavevectors together. The modes nearest Γ also stand for the longer waves that the mesh misses, so their shares, and those of the lowest frequencies, depend on the mesh. The four-phonon rates are sampled at random, so the lifetime and share of a mode that is scattered mostly that way can be far off.", "Tunnelling between branches is in the conductivity, and is left out of the shares of the heat and of the medians. Tunnelling isn't calculated again for any figure in grains, with one isotope or without four-phonon scattering.", "The grains' walls are taken to scatter every phonon.", "Wavevectors q are in the reciprocal axes of the conventional cell.", "The values leave out spin–orbit coupling.", "The remaining notes are on the crystal's structure and ground state.", "Without spin–orbit coupling, a narrow gap in r²SCAN+rVV10 of a compound of Sb, Te, Hg or Tl can be too wide as well as too narrow.", "With spin–orbit coupling a gap in r²SCAN+rVV10 is usually too narrow, so it needn't be nearer the real one than the gap without."], "values": {"conductivity_W_per_m_K": 15, "isotopically_pure_conductivity_W_per_m_K": 16, "conductivity_in_100_nm_grains_W_per_m_K": 6.7, "lattice_thermal_diffusivity_mm2_per_s": 11, "isochoric_heat_capacity_MJ_per_m3_K": 1.44, "heat_carriers": {"median_free_path_nm": 180, "median_speed_km_per_s": 2.3, "median_lifetime_ps": 100, "percent_of_heat_capacity_that_carries_half_the_heat": 1.3}, "frequency_below_which_heat_is_carried_cm-1": {"50%": 39, "90%": 84}, "percent_of_heat_by_frequency_cm-1": {"0 to 20": 10, "20 to 40": 41, "40 to 60": 26, "60 to 80": 13, "80 to 100": 4, "100 to 120": 3, "over 120": 4}, "percent_of_heat_by_branch": {"1": 28, "2": 36, "3": 35, "4": 1, "5": 0, "6": 0}, "modes_that_carry_the_most_heat": [{"branch": 3, "at": "q = (1/7, 1/21, 1/21)", "equivalent_wavevectors": 24, "frequency_cm-1": 36, "speed_km_per_s": 4.2, "lifetime_ps": 250, "percent_of_heat": 7.0}, {"branch": 3, "at": "q = (1/21, 1/21, 1/21)", "equivalent_wavevectors": 8, "frequency_cm-1": 21, "speed_km_per_s": 4.5, "lifetime_ps": 270, "percent_of_heat": 4.2}, {"branch": 3, "at": "q = (2/21, 2/21, 0)", "equivalent_wavevectors": 12, "frequency_cm-1": 32, "speed_km_per_s": 4.1, "lifetime_ps": 210, "percent_of_heat": 3.1}, {"branch": 3, "at": "q = (2/21, 0, 0)", "equivalent_wavevectors": 6, "frequency_cm-1": 21, "speed_km_per_s": 3.9, "lifetime_ps": 310, "percent_of_heat": 2.6}, {"branch": 1, "at": "q = (1/21, 1/21, 1/21)", "equivalent_wavevectors": 8, "frequency_cm-1": 10, "speed_km_per_s": 2.1, "lifetime_ps": 720, "percent_of_heat": 2.5}, {"branch": 2, "at": "q = (1/21, 1/21, 1/21)", "equivalent_wavevectors": 8, "frequency_cm-1": 10, "speed_km_per_s": 2.1, "lifetime_ps": 720, "percent_of_heat": 2.5}, {"branch": 2, "at": "q = (5/21, 1/7, 1/21)", "equivalent_wavevectors": 48, "frequency_cm-1": 38, "speed_km_per_s": 2.4, "lifetime_ps": 130, "percent_of_heat": 2.0}, {"branch": 1, "at": "q = (1/7, 1/21, 1/21)", "equivalent_wavevectors": 24, "frequency_cm-1": 20, "speed_km_per_s": 2.5, "lifetime_ps": 160, "percent_of_heat": 1.6}], "heat_capacity_weighted_anharmonic_linewidth_percent_of_frequency": 1.2, "cubic_forces_at_classical_thermal_displacements_percent_of_harmonic": 25, "four_phonon_percent_of_heat_carrying_phonons_scattering": 33, "tunnelling_percent_of_conductivity": 1}, "structure": {"cell": {"a": 6.104}, "sites": [["Ga", "4a", 0, 0, 0], ["Sb", "4c", 0.25, 0.25, 0.25]], "relaxed_in": "r²SCAN+rVV10", "starting_structure": "a calculated one from the Materials Project"}, "measured": ["The measured thermal conductivity of the lattice is 40 W/(m K), at 300 K (quoted by Toher et al., arXiv:1407.7789, 2014).", "Defects scatter too, so a real sample's value tends to lie below a perfect crystal's."], "ground_state": {"method": "r²SCAN+rVV10", "program": "dft", "energy_above_hull_meV_per_atom": 0, "magnetic_order": "none"}, "notes_on_the_results": {"notes": ["The conductivity would be 63% higher without four-phonon scattering, and unchanged in the relaxation-time approximation.", "Our own correction for the longest sound waves, which phono3py's mesh samples poorly, gives 8% of the conductivity.", "A separate calculation of its harmonic spectrum, by frozen waves, found no imaginary mode at its own wavevectors."]}, "run_times": {"this_property": ["Drawing of randomly displaced supercells: 1 s on 4 vCPUs (AMD EPYC).", "r²SCAN+rVV10 single point, 44 runs: from 13 s (24 atoms, 12 k-points) to 60 s (30 atoms, 24 k-points) on 16 vCPUs, summing to 18 min.", "r²SCAN+rVV10 single point, 36 runs: from 29 s (18 atoms, 16 k-points) to 1.9 min (26 atoms, 9 k-points) on 4 vCPUs (AMD EPYC), summing to 34 min.", "r²SCAN DFPT permittivity and Born charges with their ground state (2 atoms, 9×9×9 k-mesh, 12×12×12 k-mesh for the field's response in a reduced basis): 2.2 min on 4 vCPUs (Intel Xeon).", "phono3py and FourPhonon, phonon Boltzmann transport with three-phonon scattering and randomly sampled four-phonon processes, after a fit of force constants to given forces (2 atoms, 9,261 three-phonon q-points): 1.9 min on 16 vCPUs (Intel Xeon).", "Together these used 7.7 vCPU-hours."]}}